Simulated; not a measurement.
{"formula": "K2Be2SnF8", "space_group": "R-3m", "property": "spin–orbit splittings at the band edges", "method": {"name": "r²SCAN with spin–orbit coupling", "program": "dft", "known_error": "In our tests on 11 semiconductors with no atom heavier than tellurium, r²SCAN's split-off energies were typically 5% under the measured ones (in Carrier and Wei, arXiv:cond-mat/0403409), while its gaps are usually too narrow, and its spin splittings have had only one test against measurement (Sakano et al., arXiv:1205.3005)."}, "notes": ["The bands, and so the gap, were made self-consistent with spin–orbit coupling, with no atom moved.", "The crystal has an inversion, which with time reversal keeps every level twofold, so no band's spins are split.", "Coordinates of k are in the reciprocal axes of the conventional cell.", "The remaining notes are on the crystal's structure and ground state.", "The gap of a halide in r²SCAN is typically 25 to 35% too narrow, by our tests."], "values": {"r²SCAN_gap_without_the_coupling_eV": 5.03, "r²SCAN_gap_with_the_coupling_eV": 4.96, "valence_top_at": "near k = (0.31, 0.39, 0.5)", "conduction_bottom_at": "zone-boundary point k = (0.5, 0, 0.5)", "valence_spin_splitting_meV": 0, "valence_spin_splitting_coefficient_α_eV_Å": 0, "conduction_spin_splitting_meV": 0, "conduction_spin_splitting_coefficient_α_eV_Å": 0}, "structure": {"cell": {"a": 5.384, "c": 20.339}, "sites": [["K", "6c", 0, 0, 0.2018], ["Be", "6c", 0, 0, 0.401], ["Sn", "3a", 0, 0, 0], ["F", "6c", 0, 0, 0.3259], ["F", "18h", 0.1574, 0.8426, 0.5733]], "relaxed_in": "r²SCAN", "starting_structure": "a calculated one, made by putting other elements into a structure from the Materials Project or the Crystallography Open Database and relaxing it with the learned potential PET-OMat"}, "ground_state": {"method": "r²SCAN", "program": "dft", "energy_above_hull_meV_per_atom": 19, "magnetic_order": "none"}, "notes_on_the_results": {"notes": ["Without the coupling, neither edge is a threefold level that lies clear of the other bands, so no split-off energy is given."]}, "run_times": {"this_property": ["r²SCAN+SOC single point with band energies (13 atoms, 108 k-points, with a search for the band edges over many further k-points): 13 s on 16 vCPUs (Intel Xeon)."]}}